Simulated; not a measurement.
{"material": "amorphous Ga₀.₆Ge₀.₄O₁.₇ on GaN", "family": "amorphous insulators on GaN and silicon carbide", "design": {"channel": "GaN", "host": "Ga", "guest": "Ge", "share": 0.4, "nitrogen": 0}, "what": "one periodic stack of amorphous Ga₀.₆Ge₀.₄O₁.₇ and GaN(0001), with two interfaces", "formula": "Ga148Ge19H18N120O89", "method": "Quenched from the melt with the learned potential PET-MAD, and partly relaxed in r²SCAN with the channel's inner planes held. The barriers use this stack's line-up, HSE06 edges for the channel, and dielectric-dependent PBE0 edges for the vibrating glass. The channel is two mirrored halves, whose backs are capped with hydrogen and face each other across a gap.", "check_against_measurements": {"summary": "Barriers for holes were compared with 18 photoemission values from three groups, mostly of simple oxides on GaN. A change of insulator within one group's values was 0.63 eV off, against 1.03 eV for predicting no change, but among the metal oxides alone it was hardly better than predicting no change. Barriers for electrons failed the same check (1.6 eV off, no better than no change), and oxynitrides, the interface's own dipole and the other properties are unchecked.", "properties": {"barrier for holes": {"bar": "missed, with an error in a change of 0.63 eV, where 0.5 was allowed and predicting no change gives 1.03", "least_change_taken_as_resolved": "0.65 eV"}}, "failed": {"barrier for electrons": "an error in a change of 1.63 eV, against a bar of 0.50 and 1.60 for predicting no change"}}, "known_limit": "Against 12 measured cases on GaN and SiC, ten of this method's conduction edges were within about 0.8 eV, as often high as low. MgO's was about 3 eV too low, and that of an oxide of Al and Ti 1.5 eV too high. So a change in the barrier for electrons between insulators was no better than predicting none.", "caveats": ["By our own rule, a cell is partly crystallised if its cations' strongest Bragg peak is over half a perfect crystal's. Glassy ones have 0.15 to 0.4 of it, and some lie between.", "The hybrid's gaps of these glasses can miss those of real films by about 2 eV either way. Silica's is 9.9 eV against a measured 8.9 (Afanas'ev and Stesmans, 2000), and MgO's barriers on GaN are 2.3 eV for holes and 0.1 for electrons, against a measured 1.2 and 2.8 (Supardan and colleagues, 2019)."], "against_photoemission": "This very pair wasn't compared. In the check's Ga₂O₃ on GaN, the insulator's conduction edge over the channel's valence edge is 0.38 eV below one group's measured value, and the barrier for holes is within 0.1 eV of one group's measured value. This design may miss by another amount.", "quench_ps": 13.8, "partly_crystallised": false, "strongest_bragg_peak_of_the_cations": 0.192, "barriers_ev": {"electrons": 1.252, "holes": 1.273}, "r2scan_gap_at_one_k_point_ev": 2.026, "largest_force_left_ev_angstrom": 0.046, "structure_from_learned_potential": {"lattice_angstrom": [[9.567, 5.524, 0.0], [-9.567, 5.524, 0.0], [0.0, 0.0, 48.154]], "sites_fractional": [["Ga", 0.0007, 0.4999, 0.5821], ["Ga", 0.1711, 0.8405, 0.5823], ["Ga", 0.0007, 0.0068, 0.5832], ["Ga", 0.1686, 0.3338, 0.5828], ["Ga", 0.3333, 0.6681, 0.581], ["Ga", 0.3385, 0.1721, 0.5822], ["Ga", 0.5024, 0.5017, 0.5816], ["Ga", 0.662, 0.8328, 0.5826], ["Ga", 0.5014, 0.0004, 0.5817], ["Ga", 0.6707, 0.3395, 0.583], ["Ga", 0.841, 0.6762, 0.5829], ["Ga", 0.8367, 0.1675, 0.5825], ["N", 0.1663, 0.6701, 0.5697], ["N", 0.3373, 0.0047, 0.569], ["N", 0.1695, 0.1696, 0.5695], ["N", 0.3345, 0.502, 0.5692], ["N", 0.4982, 0.8342, 0.5681], ["N", 0.5043, 0.3364, 0.5686], ["N", 0.6705, 0.6698, 0.5697], ["N", 0.8308, 0.9961, 0.5692], ["N", 0.6688, 0.1699, 0.5703], ["N", 0.8375, 0.5063, 0.5698], ["N", 0.0058, 0.8418, 0.569], ["N", 0.0035, 0.3354, 0.5688], ["Ga", 0.1662, 0.6672, 0.5288], ["Ga", 0.3337, 0.0006, 0.5286], ["Ga", 0.1668, 0.1668, 0.5289], ["Ga", 0.3333, 0.4998, 0.5287], ["Ga", 0.5001, 0.8335, 0.5281], ["Ga", 0.5007, 0.3336, 0.5285], ["Ga", 0.6676, 0.6674, 0.529], ["Ga", 0.8331, 0.999, 0.5289], ["Ga", 0.6672, 0.1673, 0.5292], ["Ga", 0.8338, 0.501, 0.529], ["Ga", 0.0007, 0.8347, 0.5288], ["Ga", 0.0006, 0.3334, 0.5287], ["N", 0.0, 0.5, 0.5154], ["N", 0.1667, 0.8333, 0.5154], ["N", 0.0, 0.0, 0.5154], ["N", 0.1667, 0.3333, 0.5154], ["N", 0.3333, 0.6667, 0.5154], ["N", 0.3333, 0.1667, 0.5154], ["N", 0.5, 0.5, 0.5154], ["N", 0.6667, 0.8333, 0.5154], ["N", 0.5, 0.0, 0.5154], ["N", 0.6667, 0.3333, 0.5154], ["N", 0.8333, 0.6667, 0.5154], ["N", 0.8333, 0.1667, 0.5154], ["Ga", 0.0, 0.5, 0.4748], ["Ga", 0.1667, 0.8333, 0.4748], ["Ga", 0.0, 0.0, 0.4748], ["Ga", 0.1667, 0.3333, 0.4748], ["Ga", 0.3333, 0.6667, 0.4748], ["Ga", 0.3333, 0.1667, 0.4748], ["Ga", 0.5, 0.5, 0.4748], ["Ga", 0.6667, 0.8333, 0.4748], ["Ga", 0.5, 0.0, 0.4748], ["Ga", 0.6667, 0.3333, 0.4748], ["Ga", 0.8333, 0.6667, 0.4748], ["Ga", 0.8333, 0.1667, 0.4748], ["N", 0.1667, 0.6667, 0.4615], ["N", 0.3333, 1.0, 0.4615], ["N", 0.1667, 0.1667, 0.4615], ["N", 0.3333, 0.5, 0.4615], ["N", 0.5, 0.8333, 0.4615], ["N", 0.5, 0.3333, 0.4615], ["N", 0.6667, 0.6667, 0.4615], ["N", 0.8333, 1.0, 0.4615], ["N", 0.6667, 0.1667, 0.4615], ["N", 0.8333, 0.5, 0.4615], ["N", 0.0, 0.8333, 0.4615], ["N", 1.0, 0.3333, 0.4615], ["Ga", 0.1667, 0.6667, 0.4209], ["Ga", 0.3333, 1.0, 0.4209], ["Ga", 0.1667, 0.1667, 0.4209], ["Ga", 0.3333, 0.5, 0.4209], ["Ga", 0.5, 0.8333, 0.4209], ["Ga", 0.5, 0.3333, 0.4209], ["Ga", 0.6667, 0.6667, 0.4209], ["Ga", 0.8333, 1.0, 0.4209], ["Ga", 0.6667, 0.1667, 0.4209], ["Ga", 0.8333, 0.5, 0.4209], ["Ga", 0.0, 0.8333, 0.4209], ["Ga", 1.0, 0.3333, 0.4209], ["N", 0.0, 0.5, 0.4076], ["N", 0.1667, 0.8333, 0.4076], ["N", 0.0, 0.0, 0.4076], ["N", 0.1667, 0.3333, 0.4076], ["N", 0.3333, 0.6667, 0.4076], ["N", 0.3333, 0.1667, 0.4076], ["N", 0.5, 0.5, 0.4076], ["N", 0.6667, 0.8333, 0.4076], ["N", 0.5, 0.0, 0.4076], ["N", 0.6667, 0.3333, 0.4076], ["N", 0.8333, 0.6667, 0.4076], ["N", 0.8333, 0.1667, 0.4076], ["Ga", 0.0, 0.5, 0.3669], ["Ga", 0.1667, 0.8333, 0.3669], ["Ga", 0.0, 0.0, 0.3669], ["Ga", 0.1667, 0.3333, 0.3669], ["Ga", 0.3333, 0.6667, 0.3669], ["Ga", 0.3333, 0.1667, 0.3669], ["Ga", 0.5, 0.5, 0.3669], ["Ga", 0.6667, 0.8333, 0.3669], ["Ga", 0.5, 0.0, 0.3669], ["Ga", 0.6667, 0.3333, 0.3669], ["Ga", 0.8333, 0.6667, 0.3669], ["Ga", 0.8333, 0.1667, 0.3669], ["N", 0.1667, 0.6667, 0.3536], ["N", 0.3333, 1.0, 0.3536], ["N", 0.1667, 0.1667, 0.3536], ["N", 0.3333, 0.5, 0.3536], ["N", 0.5, 0.8333, 0.3536], ["N", 0.5, 0.3333, 0.3536], ["N", 0.6667, 0.6667, 0.3536], ["N", 0.8333, 1.0, 0.3536], ["N", 0.6667, 0.1667, 0.3536], ["N", 0.8333, 0.5, 0.3536], ["N", 0.0, 0.8333, 0.3536], ["N", 1.0, 0.3333, 0.3536], ["H", 0.3333, 1.0, 0.3324], ["H", 0.1667, 0.1667, 0.3324], ["H", 0.3333, 0.5, 0.3324], ["H", 0.5, 0.8333, 0.3324], ["H", 0.6667, 0.6667, 0.3324], ["H", 0.6667, 0.1667, 0.3324], ["H", 0.8333, 0.5, 0.3324], ["H", 0.0, 0.8333, 0.3324], ["H", 1.0, 0.3333, 0.3324], ["Ga", 0.001, 0.4983, 0.9997], ["Ga", 0.1678, 0.8283, 0.0002], ["Ga", 1.0, 0.9948, 0.0025], ["Ga", 0.1577, 0.3213, 0.9992], ["Ga", 0.3351, 0.6658, 0.0017], ["Ga", 0.3324, 0.1685, 0.9991], ["Ga", 0.4993, 0.4938, 0.9993], ["Ga", 0.6641, 0.8291, 0.0001], ["Ga", 0.501, 0.9972, 0.0002], ["Ga", 0.6696, 0.3329, 0.999], ["Ga", 0.8323, 0.662, 0.0026], ["Ga", 0.8336, 0.1621, 0.9999], ["N", 0.1666, 0.6644, 0.0144], ["N", 0.3326, 0.9996, 0.0117], ["N", 0.1649, 0.1615, 0.0144], ["N", 0.3301, 0.4913, 0.0114], ["N", 0.5007, 0.8317, 0.0147], ["N", 0.5017, 0.3304, 0.0131], ["N", 0.6632, 0.6616, 0.0131], ["N", 0.8327, 0.9957, 0.0139], ["N", 0.6695, 0.1673, 0.0128], ["N", 0.835, 0.4974, 0.0139], ["N", 0.0011, 0.8286, 0.0136], ["N", 0.9967, 0.33, 0.0132], ["Ga", 0.1663, 0.6663, 0.0543], ["Ga", 0.3334, 0.0003, 0.0532], ["Ga", 0.1671, 0.1666, 0.0543], ["Ga", 0.3328, 0.4983, 0.0532], ["Ga", 0.5003, 0.8335, 0.0544], ["Ga", 0.5006, 0.3329, 0.0535], ["Ga", 0.6655, 0.6661, 0.0539], ["Ga", 0.8329, 0.9997, 0.0541], ["Ga", 0.6676, 0.1674, 0.0535], ["Ga", 0.8337, 0.4988, 0.0541], ["Ga", 0.0007, 0.8328, 0.0544], ["Ga", 0.9995, 0.3329, 0.0537], ["N", 0.0, 0.5, 0.0672], ["N", 0.1667, 0.8333, 0.0672], ["N", 0.0, 0.0, 0.0672], ["N", 0.1667, 0.3333, 0.0672], ["N", 0.3333, 0.6667, 0.0672], ["N", 0.3333, 0.1667, 0.0672], ["N", 0.5, 0.5, 0.0672], ["N", 0.6667, 0.8333, 0.0672], ["N", 0.5, 0.0, 0.0672], ["N", 0.6667, 0.3333, 0.0672], ["N", 0.8333, 0.6667, 0.0672], ["N", 0.8333, 0.1667, 0.0672], ["Ga", 0.0, 0.5, 0.1079], ["Ga", 0.1667, 0.8333, 0.1079], ["Ga", 0.0, 0.0, 0.1079], ["Ga", 0.1667, 0.3333, 0.1079], ["Ga", 0.3333, 0.6667, 0.1079], ["Ga", 0.3333, 0.1667, 0.1079], ["Ga", 0.5, 0.5, 0.1079], ["Ga", 0.6667, 0.8333, 0.1079], ["Ga", 0.5, 0.0, 0.1079], ["Ga", 0.6667, 0.3333, 0.1079], ["Ga", 0.8333, 0.6667, 0.1079], ["Ga", 0.8333, 0.1667, 0.1079], ["N", 0.1667, 0.6667, 0.1212], ["N", 0.3333, 1.0, 0.1212], ["N", 0.1667, 0.1667, 0.1212], ["N", 0.3333, 0.5, 0.1212], ["N", 0.5, 0.8333, 0.1212], ["N", 0.5, 0.3333, 0.1212], ["N", 0.6667, 0.6667, 0.1212], ["N", 0.8333, 1.0, 0.1212], ["N", 0.6667, 0.1667, 0.1212], ["N", 0.8333, 0.5, 0.1212], ["N", 0.0, 0.8333, 0.1212], ["N", 1.0, 0.3333, 0.1212], ["Ga", 0.1667, 0.6667, 0.1618], ["Ga", 0.3333, 1.0, 0.1618], ["Ga", 0.1667, 0.1667, 0.1618], ["Ga", 0.3333, 0.5, 0.1618], ["Ga", 0.5, 0.8333, 0.1618], ["Ga", 0.5, 0.3333, 0.1618], ["Ga", 0.6667, 0.6667, 0.1618], ["Ga", 0.8333, 1.0, 0.1618], ["Ga", 0.6667, 0.1667, 0.1618], ["Ga", 0.8333, 0.5, 0.1618], ["Ga", 0.0, 0.8333, 0.1618], ["Ga", 1.0, 0.3333, 0.1618], ["N", 0.0, 0.5, 0.1751], ["N", 0.1667, 0.8333, 0.1751], ["N", 0.0, 0.0, 0.1751], ["N", 0.1667, 0.3333, 0.1751], ["N", 0.3333, 0.6667, 0.1751], ["N", 0.3333, 0.1667, 0.1751], ["N", 0.5, 0.5, 0.1751], ["N", 0.6667, 0.8333, 0.1751], ["N", 0.5, 0.0, 0.1751], ["N", 0.6667, 0.3333, 0.1751], ["N", 0.8333, 0.6667, 0.1751], ["N", 0.8333, 0.1667, 0.1751], ["Ga", 0.0, 0.5, 0.2157], ["Ga", 0.1667, 0.8333, 0.2157], ["Ga", 0.0, 0.0, 0.2157], ["Ga", 0.1667, 0.3333, 0.2157], ["Ga", 0.3333, 0.6667, 0.2157], ["Ga", 0.3333, 0.1667, 0.2157], ["Ga", 0.5, 0.5, 0.2157], ["Ga", 0.6667, 0.8333, 0.2157], ["Ga", 0.5, 0.0, 0.2157], ["Ga", 0.6667, 0.3333, 0.2157], ["Ga", 0.8333, 0.6667, 0.2157], ["Ga", 0.8333, 0.1667, 0.2157], ["N", 0.1667, 0.6667, 0.229], ["N", 0.3333, 1.0, 0.229], ["N", 0.1667, 0.1667, 0.229], ["N", 0.3333, 0.5, 0.229], ["N", 0.5, 0.8333, 0.229], ["N", 0.5, 0.3333, 0.229], ["N", 0.6667, 0.6667, 0.229], ["N", 0.8333, 1.0, 0.229], ["N", 0.6667, 0.1667, 0.229], ["N", 0.8333, 0.5, 0.229], ["N", 0.0, 0.8333, 0.229], ["N", 1.0, 0.3333, 0.229], ["H", 0.3333, 1.0, 0.2502], ["H", 0.1667, 0.1667, 0.2502], ["H", 0.3333, 0.5, 0.2502], ["H", 0.5, 0.8333, 0.2502], ["H", 0.6667, 0.6667, 0.2502], ["H", 0.6667, 0.1667, 0.2502], ["H", 0.8333, 0.5, 0.2502], ["H", 0.0, 0.8333, 0.2502], ["H", 1.0, 0.3333, 0.2502], ["O", 0.1701, 0.5174, 0.6728], ["O", 0.9833, 0.3766, 0.7924], ["Ga", 0.0962, 0.2054, 0.8379], ["Ge", 0.5459, 0.551, 0.7903], ["O", 0.4441, 0.2685, 0.9123], ["O", 0.4978, 0.7302, 0.6665], ["O", 0.2399, 0.9169, 0.7126], ["O", 0.6846, 0.3677, 0.6212], ["Ge", 0.8165, 0.6677, 0.8237], ["O", 0.0555, 0.6281, 0.8702], ["O", 0.0382, 0.04, 0.7116], ["Ge", 0.1754, 0.6541, 0.9489], ["O", 0.2179, 0.6432, 0.9149], ["O", 0.2039, 0.0527, 0.6618], ["O", 0.8073, 0.2717, 0.6651], ["O", 0.5711, 0.9582, 0.7687], ["O", 0.9872, 0.7249, 0.8156], ["O", 0.7131, 0.0137, 0.6706], ["O", 0.6757, 0.8414, 0.7187], ["O", 0.6816, 0.2697, 0.714], ["Ga", 0.4099, 0.2687, 0.8757], ["O", 0.7584, 0.8314, 0.8814], ["Ga", 0.6542, 0.977, 0.7361], ["O", 0.8021, 0.6345, 0.8603], ["Ga", 0.4547, 0.9885, 0.8438], ["O", 0.4061, 0.1181, 0.8573], ["O", 0.0407, 0.4252, 0.7299], ["Ge", 0.9848, 0.0691, 0.7428], ["O", 0.2928, 0.4067, 0.9229], ["O", 0.4269, 0.2577, 0.7194], ["O", 0.8255, 0.1141, 0.9603], ["O", 0.1024, 0.2714, 0.9631], ["Ge", 0.8151, 0.6498, 0.6779], ["Ge", 0.9852, 0.1211, 0.9465], ["O", 0.8021, 0.819, 0.8186], ["O", 0.6117, 0.9592, 0.8552], ["O", 0.3138, 0.7046, 0.7176], ["O", 0.8492, 0.0715, 0.8008], ["O", 0.0544, 0.9197, 0.8631], ["O", 0.8988, 0.5579, 0.6696], ["O", 0.674, 0.5266, 0.8081], ["O", 0.5061, 0.1753, 0.6612], ["O", 0.4812, 0.1609, 0.7663], ["O", 0.5319, 0.9873, 0.7078], ["Ga", 0.5978, 0.6454, 0.6421], ["Ga", 0.1846, 0.6094, 0.7446], ["O", 0.4776, 0.6129, 0.8161], ["O", 0.5071, 0.4914, 0.6195], ["Ga", 0.5209, 0.3437, 0.6422], ["O", 0.1409, 0.7992, 0.9603], ["O", 0.3302, 0.6869, 0.9646], ["Ga", 0.3499, 0.0282, 0.6429], ["O", 0.1452, 0.7153, 0.7663], ["Ge", 0.0234, 0.8664, 0.6354], ["Ga", 0.186, 0.2065, 0.6478], ["Ge", 0.6925, 0.5095, 0.9464], ["O", 0.8508, 0.1159, 0.738], ["Ga", 0.8426, 0.4243, 0.6439], ["Ge", 0.3794, 0.3301, 0.938], ["O", 0.3623, 0.1871, 0.6204], ["Ga", 0.1558, 0.7646, 0.8015], ["O", 0.6124, 0.1061, 0.8181], ["Ga", 0.983, 0.7376, 0.877], ["O", 0.7418, 0.2595, 0.7654], ["O", 0.1774, 0.8734, 0.6212], ["O", 0.3535, 0.8664, 0.6641], ["O", 0.0951, 0.0655, 0.8146], ["Ga", 0.2668, 0.3724, 0.7564], ["Ga", 0.7589, 0.0609, 0.8327], ["Ge", 0.6642, 0.602, 0.7342], ["Ga", 0.9411, 0.9768, 0.8826], ["O", 0.03, 0.0208, 0.6223], ["O", 0.3643, 0.3413, 0.6656], ["Ga", 0.6538, 0.6255, 0.8844], ["O", 0.2511, 0.3662, 0.7166], ["O", 0.6673, 0.4598, 0.7492], ["Ge", 0.2205, 0.671, 0.8594], ["Ga", 0.9218, 0.2982, 0.7587], ["O", 0.9913, 0.9737, 0.9631], ["Ga", 0.3315, 0.5697, 0.9072], ["O", 0.0011, 0.4774, 0.6207], ["O", 0.593, 0.7901, 0.6192], ["O", 0.4926, 0.4602, 0.8656], ["O", 0.5284, 0.0122, 0.9631], ["O", 0.2798, 0.9302, 0.8202], ["O", 0.207, 0.6462, 0.822], ["Ga", 0.8742, 0.1561, 0.6541], ["Ge", 0.5784, 0.2834, 0.7397], ["O", 0.0481, 0.2236, 0.6707], ["Ge", 0.4037, 0.3788, 0.7011], ["O", 0.6347, 0.6765, 0.7638], ["O", 0.9703, 0.8134, 0.91], ["Ga", 0.6106, 0.8658, 0.8868], ["O", 0.31, 0.6593, 0.6206], ["O", 0.8724, 0.7214, 0.6204], ["O", 0.4684, 0.9625, 0.6199], ["O", 0.8152, 0.6852, 0.7135], ["O", 0.9249, 0.1075, 0.8554], ["O", 0.9376, 0.9269, 0.7651], ["Ge", 0.9244, 0.9639, 0.7999], ["Ga", 0.1064, 0.3796, 0.6976], ["Ge", 0.4469, 0.8098, 0.6386], ["O", 0.4164, 0.3937, 0.7757], ["O", 0.0932, 0.2207, 0.7619], ["O", 0.2323, 0.2002, 0.8595], ["O", 0.2739, 0.5468, 0.8688], ["O", 0.262, 0.53, 0.7683], ["O", 0.3577, 0.8337, 0.8675], ["Ga", 0.3752, 0.4968, 0.8439], ["O", 0.023, 0.514, 0.9619], ["Ga", 0.2148, 0.0304, 0.8416], ["O", 0.5241, 0.551, 0.7104], ["Ge", 0.6641, 0.8481, 0.6835], ["Ge", 0.601, 0.1189, 0.7817], ["Ga", 0.1597, 0.4855, 0.8013], ["Ge", 0.3505, 0.8587, 0.7021], ["Ge", 0.6469, 0.9733, 0.9483], ["O", 0.8288, 0.6654, 0.9633], ["O", 0.6529, 0.8306, 0.9623], ["O", 0.6931, 0.3679, 0.9613], ["O", 0.8625, 0.1451, 0.6178], ["Ga", 0.1627, 0.4886, 0.6369], ["O", 0.2089, 0.3802, 0.8242], ["O", 0.9918, 0.8179, 0.6709], ["O", 0.5221, 0.4816, 0.9591], ["Ga", 0.9889, 0.816, 0.9461], ["O", 0.5173, 0.6795, 0.8979], ["O", 0.6416, 0.5215, 0.6633], ["O", 0.7029, 0.5425, 0.9119], ["Ga", 0.1239, 0.9586, 0.6952], ["O", 0.7523, 0.7782, 0.6645], ["O", 0.1835, 0.3421, 0.6216], ["O", 0.6511, 0.9937, 0.9134], ["O", 0.9932, 0.1005, 0.9118], ["Ga", 0.6329, 0.1602, 0.6839], ["O", 0.3097, 0.1995, 0.9627]]}, "structure_after_r2scan": {"lattice_angstrom": [[9.567, 5.524, 0.0], [-9.567, 5.524, 0.0], [0.0, 0.0, 48.154]], "sites_fractional": [["Ga", 1.0, 0.4992, 0.5822], ["Ga", 0.1707, 0.8399, 0.5824], ["Ga", 0.0004, 0.0059, 0.5833], ["Ga", 0.1683, 0.3333, 0.5828], ["Ga", 0.3331, 0.6678, 0.5812], ["Ga", 0.3379, 0.1715, 0.5824], ["Ga", 0.502, 0.5012, 0.5818], ["Ga", 0.6618, 0.8326, 0.5828], ["Ga", 0.5012, 0.0002, 0.5819], ["Ga", 0.6703, 0.3393, 0.5832], ["Ga", 0.8406, 0.6758, 0.583], ["Ga", 0.8364, 0.1665, 0.5826], ["N", 0.166, 0.6696, 0.5698], ["N", 0.3369, 0.0043, 0.5691], ["N", 0.1691, 0.1691, 0.5695], ["N", 0.3343, 0.5018, 0.5692], ["N", 0.498, 0.8339, 0.5682], ["N", 0.5039, 0.3361, 0.5687], ["N", 0.6701, 0.6696, 0.5698], ["N", 0.8309, 0.9955, 0.5691], ["N", 0.6687, 0.1698, 0.5704], ["N", 0.8371, 0.5059, 0.5698], ["N", 0.0057, 0.8414, 0.569], ["N", 0.003, 0.3348, 0.5689], ["Ga", 0.1662, 0.6672, 0.5289], ["Ga", 0.3337, 0.0006, 0.5287], ["Ga", 0.1668, 0.1668, 0.529], ["Ga", 0.3332, 0.4998, 0.5287], ["Ga", 0.5001, 0.8335, 0.5282], ["Ga", 0.5007, 0.3336, 0.5286], ["Ga", 0.6676, 0.6675, 0.5291], ["Ga", 0.833, 0.9988, 0.5289], ["Ga", 0.6671, 0.1673, 0.5293], ["Ga", 0.8338, 0.501, 0.5291], ["Ga", 0.0007, 0.8347, 0.5289], ["Ga", 0.0006, 0.3334, 0.5287], ["N", 0.0, 0.5, 0.5154], ["N", 0.1667, 0.8333, 0.5154], ["N", 0.0, 0.0, 0.5154], ["N", 0.1667, 0.3333, 0.5154], ["N", 0.3333, 0.6667, 0.5154], ["N", 0.3333, 0.1667, 0.5154], ["N", 0.5, 0.5, 0.5154], ["N", 0.6667, 0.8333, 0.5154], ["N", 0.5, 0.0, 0.5154], ["N", 0.6667, 0.3333, 0.5154], ["N", 0.8333, 0.6667, 0.5154], ["N", 0.8333, 0.1667, 0.5154], ["Ga", 0.0, 0.5, 0.4748], ["Ga", 0.1667, 0.8333, 0.4748], ["Ga", 0.0, 0.0, 0.4748], ["Ga", 0.1667, 0.3333, 0.4748], ["Ga", 0.3333, 0.6667, 0.4748], ["Ga", 0.3333, 0.1667, 0.4748], ["Ga", 0.5, 0.5, 0.4748], ["Ga", 0.6667, 0.8333, 0.4748], ["Ga", 0.5, 0.0, 0.4748], ["Ga", 0.6667, 0.3333, 0.4748], ["Ga", 0.8333, 0.6667, 0.4748], ["Ga", 0.8333, 0.1667, 0.4748], ["N", 0.1667, 0.6667, 0.4615], ["N", 0.3333, 1.0, 0.4615], ["N", 0.1667, 0.1667, 0.4615], ["N", 0.3333, 0.5, 0.4615], ["N", 0.5, 0.8333, 0.4615], ["N", 0.5, 0.3333, 0.4615], ["N", 0.6667, 0.6667, 0.4615], ["N", 0.8333, 1.0, 0.4615], ["N", 0.6667, 0.1667, 0.4615], ["N", 0.8333, 0.5, 0.4615], ["N", 0.0, 0.8333, 0.4615], ["N", 1.0, 0.3333, 0.4615], ["Ga", 0.1667, 0.6667, 0.4209], ["Ga", 0.3333, 1.0, 0.4209], ["Ga", 0.1667, 0.1667, 0.4209], ["Ga", 0.3333, 0.5, 0.4209], ["Ga", 0.5, 0.8333, 0.4209], ["Ga", 0.5, 0.3333, 0.4209], ["Ga", 0.6667, 0.6667, 0.4209], ["Ga", 0.8333, 1.0, 0.4209], ["Ga", 0.6667, 0.1667, 0.4209], ["Ga", 0.8333, 0.5, 0.4209], ["Ga", 0.0, 0.8333, 0.4209], ["Ga", 1.0, 0.3333, 0.4209], ["N", 0.0, 0.5, 0.4076], ["N", 0.1667, 0.8333, 0.4076], ["N", 0.0, 0.0, 0.4076], ["N", 0.1667, 0.3333, 0.4076], ["N", 0.3333, 0.6667, 0.4076], ["N", 0.3333, 0.1667, 0.4076], ["N", 0.5, 0.5, 0.4076], ["N", 0.6667, 0.8333, 0.4076], ["N", 0.5, 0.0, 0.4076], ["N", 0.6667, 0.3333, 0.4076], ["N", 0.8333, 0.6667, 0.4076], ["N", 0.8333, 0.1667, 0.4076], ["Ga", 0.0, 0.5, 0.3669], ["Ga", 0.1667, 0.8333, 0.3669], ["Ga", 0.0, 0.0, 0.3669], ["Ga", 0.1667, 0.3333, 0.3669], ["Ga", 0.3333, 0.6667, 0.3669], ["Ga", 0.3333, 0.1667, 0.3669], ["Ga", 0.5, 0.5, 0.3669], ["Ga", 0.6667, 0.8333, 0.3669], ["Ga", 0.5, 0.0, 0.3669], ["Ga", 0.6667, 0.3333, 0.3669], ["Ga", 0.8333, 0.6667, 0.3669], ["Ga", 0.8333, 0.1667, 0.3669], ["N", 0.1667, 0.6667, 0.3536], ["N", 0.3333, 1.0, 0.3536], ["N", 0.1667, 0.1667, 0.3536], ["N", 0.3333, 0.5, 0.3536], ["N", 0.5, 0.8333, 0.3536], ["N", 0.5, 0.3333, 0.3536], ["N", 0.6667, 0.6667, 0.3536], ["N", 0.8333, 1.0, 0.3536], ["N", 0.6667, 0.1667, 0.3536], ["N", 0.8333, 0.5, 0.3536], ["N", 0.0, 0.8333, 0.3536], ["N", 1.0, 0.3333, 0.3536], ["H", 0.3333, 1.0, 0.3324], ["H", 0.1667, 0.1667, 0.3324], ["H", 0.3333, 0.5, 0.3324], ["H", 0.5, 0.8333, 0.3324], ["H", 0.6667, 0.6667, 0.3324], ["H", 0.6667, 0.1667, 0.3324], ["H", 0.8333, 0.5, 0.3324], ["H", 0.0, 0.8333, 0.3324], ["H", 1.0, 0.3333, 0.3324], ["Ga", 0.9997, 0.4991, 0.9999], ["Ga", 0.1661, 0.8292, 0.0002], ["Ga", 0.9985, 0.9959, 0.0023], ["Ga", 0.1561, 0.3217, 0.9991], ["Ga", 0.3335, 0.6668, 0.0014], ["Ga", 0.3312, 0.1701, 0.9989], ["Ga", 0.4976, 0.4944, 0.9991], ["Ga", 0.6628, 0.83, 0.9999], ["Ga", 0.4992, 0.9982, 0.0004], ["Ga", 0.6683, 0.3338, 0.9988], ["Ga", 0.8306, 0.6624, 0.0024], ["Ga", 0.8322, 0.163, 0.9998], ["N", 0.1654, 0.6655, 0.0145], ["N", 0.331, 0.0006, 0.0117], ["N", 0.1636, 0.1622, 0.0144], ["N", 0.3287, 0.4922, 0.0113], ["N", 0.4994, 0.8323, 0.0146], ["N", 0.5007, 0.3314, 0.0131], ["N", 0.6618, 0.6624, 0.013], ["N", 0.8315, 0.9966, 0.0138], ["N", 0.6686, 0.1683, 0.0128], ["N", 0.8337, 0.4983, 0.0139], ["N", 0.9994, 0.8294, 0.0135], ["N", 0.9953, 0.3306, 0.0133], ["Ga", 0.1662, 0.6664, 0.0543], ["Ga", 0.3331, 0.0005, 0.0532], ["Ga", 0.1669, 0.1667, 0.0542], ["Ga", 0.3326, 0.4984, 0.0531], ["Ga", 0.5002, 0.8335, 0.0543], ["Ga", 0.5004, 0.333, 0.0535], ["Ga", 0.6653, 0.6662, 0.0538], ["Ga", 0.8327, 0.9998, 0.054], ["Ga", 0.6676, 0.1677, 0.0535], ["Ga", 0.8335, 0.499, 0.054], ["Ga", 0.0004, 0.8329, 0.0543], ["Ga", 0.9992, 0.333, 0.0537], ["N", 0.0, 0.5, 0.0672], ["N", 0.1667, 0.8333, 0.0672], ["N", 0.0, 0.0, 0.0672], ["N", 0.1667, 0.3333, 0.0672], ["N", 0.3333, 0.6667, 0.0672], ["N", 0.3333, 0.1667, 0.0672], ["N", 0.5, 0.5, 0.0672], ["N", 0.6667, 0.8333, 0.0672], ["N", 0.5, 0.0, 0.0672], ["N", 0.6667, 0.3333, 0.0672], ["N", 0.8333, 0.6667, 0.0672], ["N", 0.8333, 0.1667, 0.0672], ["Ga", 0.0, 0.5, 0.1079], ["Ga", 0.1667, 0.8333, 0.1079], ["Ga", 0.0, 0.0, 0.1079], ["Ga", 0.1667, 0.3333, 0.1079], ["Ga", 0.3333, 0.6667, 0.1079], ["Ga", 0.3333, 0.1667, 0.1079], ["Ga", 0.5, 0.5, 0.1079], ["Ga", 0.6667, 0.8333, 0.1079], ["Ga", 0.5, 0.0, 0.1079], ["Ga", 0.6667, 0.3333, 0.1079], ["Ga", 0.8333, 0.6667, 0.1079], ["Ga", 0.8333, 0.1667, 0.1079], ["N", 0.1667, 0.6667, 0.1212], ["N", 0.3333, 1.0, 0.1212], ["N", 0.1667, 0.1667, 0.1212], ["N", 0.3333, 0.5, 0.1212], ["N", 0.5, 0.8333, 0.1212], ["N", 0.5, 0.3333, 0.1212], ["N", 0.6667, 0.6667, 0.1212], ["N", 0.8333, 1.0, 0.1212], ["N", 0.6667, 0.1667, 0.1212], ["N", 0.8333, 0.5, 0.1212], ["N", 0.0, 0.8333, 0.1212], ["N", 1.0, 0.3333, 0.1212], ["Ga", 0.1667, 0.6667, 0.1618], ["Ga", 0.3333, 1.0, 0.1618], ["Ga", 0.1667, 0.1667, 0.1618], ["Ga", 0.3333, 0.5, 0.1618], ["Ga", 0.5, 0.8333, 0.1618], ["Ga", 0.5, 0.3333, 0.1618], ["Ga", 0.6667, 0.6667, 0.1618], ["Ga", 0.8333, 1.0, 0.1618], ["Ga", 0.6667, 0.1667, 0.1618], ["Ga", 0.8333, 0.5, 0.1618], ["Ga", 0.0, 0.8333, 0.1618], ["Ga", 1.0, 0.3333, 0.1618], ["N", 0.0, 0.5, 0.1751], ["N", 0.1667, 0.8333, 0.1751], ["N", 0.0, 0.0, 0.1751], ["N", 0.1667, 0.3333, 0.1751], ["N", 0.3333, 0.6667, 0.1751], ["N", 0.3333, 0.1667, 0.1751], ["N", 0.5, 0.5, 0.1751], ["N", 0.6667, 0.8333, 0.1751], ["N", 0.5, 0.0, 0.1751], ["N", 0.6667, 0.3333, 0.1751], ["N", 0.8333, 0.6667, 0.1751], ["N", 0.8333, 0.1667, 0.1751], ["Ga", 0.0, 0.5, 0.2157], ["Ga", 0.1667, 0.8333, 0.2157], ["Ga", 0.0, 0.0, 0.2157], ["Ga", 0.1667, 0.3333, 0.2157], ["Ga", 0.3333, 0.6667, 0.2157], ["Ga", 0.3333, 0.1667, 0.2157], ["Ga", 0.5, 0.5, 0.2157], ["Ga", 0.6667, 0.8333, 0.2157], ["Ga", 0.5, 0.0, 0.2157], ["Ga", 0.6667, 0.3333, 0.2157], ["Ga", 0.8333, 0.6667, 0.2157], ["Ga", 0.8333, 0.1667, 0.2157], ["N", 0.1667, 0.6667, 0.229], ["N", 0.3333, 1.0, 0.229], ["N", 0.1667, 0.1667, 0.229], ["N", 0.3333, 0.5, 0.229], ["N", 0.5, 0.8333, 0.229], ["N", 0.5, 0.3333, 0.229], ["N", 0.6667, 0.6667, 0.229], ["N", 0.8333, 1.0, 0.229], ["N", 0.6667, 0.1667, 0.229], ["N", 0.8333, 0.5, 0.229], ["N", 0.0, 0.8333, 0.229], ["N", 1.0, 0.3333, 0.229], ["H", 0.3333, 1.0, 0.2502], ["H", 0.1667, 0.1667, 0.2502], ["H", 0.3333, 0.5, 0.2502], ["H", 0.5, 0.8333, 0.2502], ["H", 0.6667, 0.6667, 0.2502], ["H", 0.6667, 0.1667, 0.2502], ["H", 0.8333, 0.5, 0.2502], ["H", 0.0, 0.8333, 0.2502], ["H", 1.0, 0.3333, 0.2502], ["O", 0.1688, 0.5138, 0.6728], ["O", 0.9671, 0.3726, 0.7907], ["Ga", 0.0812, 0.2019, 0.8374], ["Ge", 0.5354, 0.5462, 0.7902], ["O", 0.4328, 0.2671, 0.9115], ["O", 0.4962, 0.7279, 0.6666], ["O", 0.2357, 0.9138, 0.7128], ["O", 0.6841, 0.3678, 0.6214], ["Ge", 0.8034, 0.6635, 0.8235], ["O", 0.0398, 0.6215, 0.8698], ["O", 0.0295, 0.033, 0.7116], ["Ge", 0.1705, 0.6552, 0.9489], ["O", 0.2089, 0.6429, 0.9147], ["O", 0.2021, 0.0498, 0.6621], ["O", 0.8074, 0.2697, 0.6649], ["O", 0.5589, 0.9483, 0.7685], ["O", 0.9738, 0.7249, 0.8145], ["O", 0.71, 0.0111, 0.6707], ["O", 0.6714, 0.8372, 0.719], ["O", 0.6795, 0.2715, 0.7131], ["Ga", 0.3954, 0.265, 0.8749], ["O", 0.75, 0.8301, 0.8821], ["Ga", 0.6464, 0.9705, 0.7363], ["O", 0.7893, 0.6317, 0.8601], ["Ga", 0.4385, 0.9835, 0.8432], ["O", 0.3916, 0.1149, 0.8564], ["O", 0.0318, 0.4188, 0.7286], ["Ge", 0.9765, 0.0645, 0.7427], ["O", 0.2862, 0.4094, 0.9235], ["O", 0.4237, 0.2542, 0.7187], ["O", 0.8209, 0.1148, 0.9601], ["O", 0.0963, 0.2702, 0.9633], ["Ge", 0.8128, 0.6473, 0.6782], ["Ge", 0.9801, 0.1207, 0.9462], ["O", 0.7861, 0.8135, 0.8186], ["O", 0.5973, 0.9552, 0.8556], ["O", 0.3091, 0.7021, 0.7178], ["O", 0.8345, 0.0664, 0.8009], ["O", 0.0415, 0.9158, 0.8629], ["O", 0.8953, 0.5538, 0.6703], ["O", 0.6619, 0.5204, 0.8082], ["O", 0.5058, 0.1737, 0.6609], ["O", 0.4676, 0.152, 0.7649], ["O", 0.5281, 0.9856, 0.708], ["Ga", 0.5955, 0.6438, 0.6425], ["Ga", 0.1742, 0.6033, 0.7437], ["O", 0.4661, 0.6087, 0.8156], ["O", 0.5067, 0.4908, 0.6196], ["Ga", 0.5198, 0.3427, 0.6425], ["O", 0.1363, 0.7997, 0.9605], ["O", 0.3262, 0.6898, 0.9645], ["Ga", 0.349, 0.0268, 0.6431], ["O", 0.1287, 0.7034, 0.7658], ["Ge", 0.0232, 0.8646, 0.6357], ["Ga", 0.1859, 0.2042, 0.6475], ["Ge", 0.688, 0.5106, 0.9461], ["O", 0.8422, 0.1114, 0.7376], ["Ga", 0.8421, 0.4233, 0.6441], ["Ge", 0.3741, 0.3317, 0.9376], ["O", 0.3599, 0.1859, 0.6206], ["Ga", 0.1417, 0.7601, 0.8005], ["O", 0.5949, 0.0969, 0.8174], ["Ga", 0.9704, 0.7337, 0.8769], ["O", 0.7249, 0.2486, 0.7643], ["O", 0.1772, 0.8722, 0.6213], ["O", 0.353, 0.8652, 0.6642], ["O", 0.0793, 0.0606, 0.8145], ["Ga", 0.2575, 0.367, 0.7564], ["Ga", 0.7425, 0.0538, 0.8325], ["Ge", 0.6591, 0.5978, 0.7344], ["Ga", 0.9311, 0.9771, 0.8819], ["O", 0.0302, 0.0191, 0.6223], ["O", 0.362, 0.3394, 0.6655], ["Ga", 0.6411, 0.6217, 0.884], ["O", 0.2458, 0.3614, 0.7166], ["O", 0.6607, 0.455, 0.7494], ["Ge", 0.2043, 0.6655, 0.8584], ["Ga", 0.9074, 0.2938, 0.757], ["O", 0.988, 0.9742, 0.9629], ["Ga", 0.3202, 0.5679, 0.9063], ["O", 0.0002, 0.476, 0.6208], ["O", 0.5918, 0.7894, 0.6194], ["O", 0.4783, 0.4571, 0.8652], ["O", 0.525, 0.0144, 0.9633], ["O", 0.265, 0.9264, 0.8191], ["O", 0.1899, 0.6397, 0.8213], ["Ga", 0.8716, 0.1523, 0.6538], ["Ge", 0.5745, 0.2792, 0.7392], ["O", 0.0458, 0.2188, 0.6703], ["Ge", 0.4001, 0.3764, 0.7012], ["O", 0.6276, 0.672, 0.7639], ["O", 0.9625, 0.8072, 0.9102], ["Ga", 0.6028, 0.8644, 0.8869], ["O", 0.3094, 0.6582, 0.6207], ["O", 0.8734, 0.7197, 0.6205], ["O", 0.4667, 0.961, 0.6199], ["O", 0.8109, 0.681, 0.7139], ["O", 0.9103, 0.104, 0.8553], ["O", 0.9225, 0.9212, 0.7651], ["Ge", 0.9087, 0.9579, 0.7998], ["Ga", 0.102, 0.3734, 0.6971], ["Ge", 0.4465, 0.8092, 0.6388], ["O", 0.4069, 0.3889, 0.7756], ["O", 0.0854, 0.2145, 0.7618], ["O", 0.2167, 0.1968, 0.8594], ["O", 0.2608, 0.5437, 0.8683], ["O", 0.2494, 0.5234, 0.7679], ["O", 0.3388, 0.8296, 0.8665], ["Ga", 0.3606, 0.4924, 0.8431], ["O", 0.0194, 0.5147, 0.9621], ["Ga", 0.2002, 0.0263, 0.8408], ["O", 0.5193, 0.5485, 0.7106], ["Ge", 0.6621, 0.8458, 0.6838], ["Ge", 0.5837, 0.108, 0.781], ["Ga", 0.1432, 0.4797, 0.8003], ["Ge", 0.3469, 0.8564, 0.7023], ["Ge", 0.6419, 0.9741, 0.9483], ["O", 0.8247, 0.6659, 0.9632], ["O", 0.65, 0.8319, 0.9621], ["O", 0.6893, 0.3693, 0.9611], ["O", 0.8564, 0.1365, 0.6177], ["Ga", 0.1623, 0.4876, 0.6369], ["O", 0.193, 0.3763, 0.8236], ["O", 0.9901, 0.8152, 0.6711], ["O", 0.5181, 0.4825, 0.959], ["Ga", 0.9849, 0.8166, 0.946], ["O", 0.5062, 0.6774, 0.8973], ["O", 0.6391, 0.5195, 0.6637], ["O", 0.6934, 0.5411, 0.9116], ["Ga", 0.1208, 0.957, 0.6954], ["O", 0.7506, 0.7767, 0.6648], ["O", 0.1821, 0.3404, 0.6215], ["O", 0.6424, 0.9928, 0.9134], ["O", 0.9871, 0.099, 0.9116], ["Ga", 0.6322, 0.1579, 0.6837], ["O", 0.3075, 0.203, 0.9628]]}, "definitions": "The barrier for holes is the channel's valence edge less the insulator's, and that for electrons is the insulator's conduction edge less the channel's. By our own rule, the glass's valence edge passes over one filled level for every 20 anions, which in oxides usually puts it 0.2 to 0.7 eV under the highest, and with nitrogen can put it further. Its conduction edge passes over up to as many empty levels that are spread over fewer than ten atoms.", "run_times": ["r²SCAN and HSE06 on the channel's crystal (4 atoms): 11 s on 16 vCPUs (Intel Xeon).", "melt, quench and vibrations of the glass with PET-MAD, 6 runs (116 atoms): 2,116 to 2,447 s each on 4 vCPUs (AMD EPYC).", "r²SCAN relaxation of the glass in the DFT code, 6 runs (116 atoms): 174 to 456 s each on 16 vCPUs (AMD EPYC, Intel Xeon).", "levels of the glass in the DFT code, once with HSE06 and twice with dielectric-dependent PBE0, 6 runs (116 atoms): 401 to 1,393 s each on 16 vCPUs (AMD EPYC).", "melt and quench of the insulator on the channel with PET-MAD, 10 runs (304 atoms): 1,415 to 4,714 s each on 16 vCPUs (AMD EPYC).", "r²SCAN relaxation of the stack in the DFT code, 10 runs (394 atoms): 307 to 777 s each on 16 vCPUs (AMD EPYC, Intel Xeon)."]}